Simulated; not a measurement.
{"formula": "Cs4HfSe4", "space_group": "I-42m", "property": "orbital make-up of the electronic states", "method": {"name": "r²SCAN+rVV10, with Löwdin's projections of the states", "program": "our DFT code", "known_error": "In our tests on 61 crystals, our DFT code and VASP agreed within 0.05 eV on a centre and 1 point on a share nine times in ten, but another choice of orbitals often changes a share by 10 to 60% of itself, and typically moves a centre by 0.1 eV, or by 0.3 for an early metal's d and 0.7 for a metal's p."}, "notes": ["Our DFT code projects the states on free atoms' orbitals, made orthogonal by Löwdin's method, and our own script averages over energy, so counts and shares are approximate.", "A shell's centre is the mean energy of the middle 80% of its filled states, over all its element's atoms, and its marks are the means around their 10% and 90% points. Its count includes its share of the bonds, so a formally empty shell has one too.", "Energies are from the valence-band top, and states are counted down to −17 eV. A shell may have gaps between its marks, so its centre is a mean and needn't be a level. Weight in a distant band can pull a mark far out, and the centre too.", "The shares of the highest filled and the lowest empty state are means over any states that are degenerate with them. Those within 0.3 eV can differ, since a flatter band nearby can outweigh that state.", "The empty d shell of Cs isn't projected on, so the other atoms' shares take in part of that weight.", "These states are calculated without spin–orbit coupling, which would split Cs 5p, Hf 5d and Se 4p.", "The remaining notes are on the crystal's structure and ground state.", "The gap in r²SCAN+rVV10 is typically 20 to 30% too narrow, by our tests."], "caution": "Some of these results are doubtful; see the notes after them.", "values": {"filled_shells": {"Cs 5p": {"electrons_per_atom": 6.0, "centre_eV": -8.01, "lower_mark_eV": -8.4, "upper_mark_eV": -7.8}, "Hf 5d": {"electrons_per_atom": 2.8, "centre_eV": null, "lower_mark_eV": null, "upper_mark_eV": -1.0}, "Se 4p": {"electrons_per_atom": 5.0, "centre_eV": -0.93, "lower_mark_eV": -1.9, "upper_mark_eV": -0.1}}, "shares_within_0.3_eV_of_the_valence_band_top_percent": {"Se 4p": 96, "the rest": 4}, "shares_within_0.3_eV_of_the_conduction_band_bottom_percent": {"Hf 5d": 32, "Se 4p": 7, "the rest": 60}, "shares_of_the_highest_filled_state_percent": {"Se 4p": 97, "the rest": 3}, "shares_of_the_lowest_empty_state_percent": {"Hf 5d": 33, "Se 4p": 6, "the rest": 61}}, "structure": {"cell": {"a": 7.24, "c": 14.322}, "sites": [["Cs", "8i", 0.1929, 0.1929, 0.3555], ["Hf", "2a", 0, 0, 0], ["Se", "8i", 0.1986, 0.1986, 0.1029]], "relaxed_in": "r²SCAN+rVV10", "starting_structure": "a calculated one from the Alexandria database"}, "ground_state": {"method": "r²SCAN+rVV10", "program": "our DFT code", "energy_above_hull_meV_per_atom": 29, "magnetic_order": "none"}, "notes_on_the_results": {"notes": ["Part of Hf 5d lies far down, among the s bands, which pull its lower mark down to −8.6 eV, and can pull its centre too, which comes out at −1.80 eV, so neither is given as a value.", "The highest energy at which Cs 5p holds most of the states is −7.73 eV, and the next band begins 5.20 eV above that.", "The rest of the states lies in shells that aren't named, such as most elements' outer s, or in no orbital, as between the atoms. At the conduction-band bottom it is so large that the named shells are a poor description. Most metals' empty p shells aren't projected on, so their neighbours' counts and shares take in part of that weight.", "The remaining notes are on the crystal's structure and ground state.", "The crystal lies 29 meV per atom above another structure of this formula, one built by analogy with a form of Cs₄SiSe₄, in space group P-43n."]}, "run_times": {"this_property": ["Our DFT code, r²SCAN+rVV10 single point with density of states (9 atoms, 4×4×4 k-mesh, 9×9×9 k-mesh for the density of states): 72 s on 16 vCPUs (Intel Xeon)."]}}